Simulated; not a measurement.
{"formula": "Sc2Ti2O7", "space_group": "C2/m", "property": "core-level shift in X-ray photoemission", "of": {"line": "O 1s", "reference": "IrO₂, in space group 136"}, "method": {"name": "r²SCAN without spin–orbit coupling, with a core electron taken out of one atom in a supercell of 55 atoms, and the valence electrons relaxed (ΔSCF). Our own script subtracts the reference crystal's result", "program": "VASP 6.6.1, with our DFT code and pydefect 0.10.1 for a charged supercell's images", "known_error": "In our tests on 16 lines of oxides with a gap, 11 shifts were 0.4 to 1.5 eV above the measured ones, by 1.1 on average, and the others, which were Ti's and those of the narrow-gap Bi₂O₂Se, were up to 0.8 below them."}, "notes": ["The hole leaves the supercell charged. The screening part includes a correction of +0.54 eV for its periodic images, with the electrons' permittivity of 4.1 to 4.5 that our DFT code gives in r²SCAN.", "Counted from the valence band's top, as the known error's measurements of such crystals are too, a shift tells as much of that top as of the atom's charge. Counted from the Fermi level, as most spectra are, the line would lie higher by up to that top's real distance from the conduction band. The top is r²SCAN's, whose error differs between kinds of state, so a small shift between two crystals with unlike tops may be the functional's.", "The sites of O are numbered as the structure lists them, and a value without a site is the mean over its atoms.", "A positive shift is a higher binding energy than the reference's. The initial-state part is from the level's depth in the ground state, and the screening part is positive where the hole is screened less well than in the reference. Satellites, vibrations and surfaces are left out.", "The level's depth is from the crystal's own cell, and the screening part from two runs of the supercell with the same settings, with the hole and without. There the hole's atom is a species of its own, and the others may have softer PAW files.", "The reference was calculated at its measured structure.", "The remaining notes are on the crystal's structure and ground state.", "In a wide-gap oxide of Ti, V, Nb, Ta, Mo or W, the gap in r²SCAN is typically 0 to 15% below the measured edge of absorption, by our tests."], "values": {"binding_energy_from_the_valence_band_top_eV": 527.52, "binding_energy_shift_eV": -2.48, "initial_state_part_eV": -3.94, "screening_part_eV": 1.46, "binding_energy_from_the_valence_band_top_by_site_eV": {"O1": 527.38, "O2": 527.75, "O3": 527.44}, "binding_energy_shift_by_site_eV": {"O1": -2.62, "O2": -2.25, "O3": -2.56}, "initial_state_part_by_site_eV": {"O1": -3.99, "O2": -3.76, "O3": -4.02}, "screening_part_by_site_eV": {"O1": 1.37, "O2": 1.51, "O3": 1.46}, "counted_from": "the valence band's top", "reference_counted_from": "the Fermi level"}, "structure": {"cell": {"a": 6.364, "b": 8.892, "c": 5.171, "beta": 100.38}, "sites": [["Sc", "4g", 0, 0.3126, 0], ["Ti", "4i", 0.2542, 0, 0.395], ["O", "2c", 0, 0, 0.5], ["O", "4i", 0.4318, 0, 0.7315], ["O", "8j", 0.2288, 0.1724, 0.1996]], "relaxed_in": "r²SCAN", "starting_structure": "a calculated one from the Materials Project"}, "ground_state": {"method": "r²SCAN", "program": "our DFT code", "energy_above_hull_meV_per_atom": 10, "magnetic_order": "none"}, "run_times": {"this_property": ["Our DFT code, r²SCAN DFPT permittivity and Born charges with their ground state (11 atoms, 75 k-points, 75-point k-mesh for the density and further k-points of its own for the field's response): 5 s on 16 vCPUs (AMD EPYC).", "pydefect, image-charge correction: 1 s on 4 vCPUs (AMD EPYC).", "Its runs, timed or not, include those on its reference."]}}